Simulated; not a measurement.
{"formula": "Mo2Pd8Cu", "space_group": "C2/m", "property": "relaxed structure and formation energy", "method": {"name": "r²SCAN", "program": "dft", "known_error": "On alloys and other crystals with few anions or none in our tests, it missed measured formation enthalpies by 0.05 eV per atom and volumes by 1.5% on average. Its competing phases and elements may have used any of our builds. Put on one zero, their energies agreed within 0.13 meV per atom in nine of ten, but about one magnetic run in fifty ended in another state."}, "notes": ["A learned potential took the relaxation's first steps, and DFT finished it. No distortion of lower symmetry was looked for, except any that an order of spins or orbitals brings, so the crystal may be unstable against one.", "The hull is built from a list of measured and predicted phases of these elements, in the same method. Most of those were relaxed by a learned potential and then loosely by DFT, which in a few left the potential's cell as it was.", "In our tests the cohesive energies of 22 transition metals missed by 0.4 eV per atom on average, and a compound carries its elements' errors in proportion.", "The states at the Fermi level are averaged over about 0.1 eV.", "A label such as Pd1 counts that element's sites, in the structure's order.", "The formation energy is relative to bcc Mo, fcc Pd (ferromagnetic in r²SCAN, unlike the real metal; the moments lower that metal by about 10 meV per Pd atom) and fcc Cu.", "Our list of phases has no other structure of this formula, so none was compared."], "values": {"formation_energy_eV_per_atom": -0.063, "energy_above_hull_meV_per_atom": 29, "cohesive_energy_eV_per_atom": 4.42, "band_gap_eV": 0.0, "states_at_fermi_level_per_eV_per_atom": 0.79, "unenhanced_sommerfeld_coefficient_mJ_per_K2_per_mol_of_atoms": 1.87, "density_g_per_cm3": 11.38, "volume_Å3_per_atom": 14.68, "magnetic_order": "none", "dimensions_of_bonding": 3, "is_polar": false, "nearest_neighbours_Å": {"Mo–Mo": 2.65, "Mo–Pd": 2.69, "Pd–Cu": 2.72, "Pd–Pd": 2.72}, "neighbours": {"Mo": "2 Mo at 2.65 Å and 10 Pd at 2.69 to 2.80 Å [cuboctahedron]", "Pd1": "3 Mo (1 at 2.69 and 2 at 2.74 Å), 8 Pd at 2.72 to 2.81 Å and 1 Cu at 2.75 Å [cuboctahedron]", "Pd2": "8 Pd at 2.72 to 2.78 Å, 1 Cu at 2.74 Å and 3 Mo (1 at 2.77 and 2 at 2.80 Å) [cuboctahedron]", "Pd3": "3 Mo (1 at 2.69 and 2 at 2.73 Å), 7 Pd at 2.72 to 2.77 Å and 2 Cu at 2.77 Å [cuboctahedron]", "Pd4": "2 Cu at 2.72 Å, 9 Pd at 2.74 to 2.81 Å and 1 Mo at 2.80 Å [cuboctahedron]", "Cu": "12 Pd at 2.72 to 2.77 Å [cuboctahedron]"}, "shortest_distances_of_other_pairs_Å": {"Cu–Cu": 3.87, "Mo–Cu": 3.92}, "lowest_mixture_of_other_formulas": [{"formula": "MoPd2", "space_group": "Immm", "share_of_atoms": 0.409, "formation_energy_eV_per_atom": -0.079, "structure_is_from": "the Materials Project"}, {"formula": "MoPd8", "space_group": "I4/mmm", "share_of_atoms": 0.409, "formation_energy_eV_per_atom": -0.092, "structure_is_from": "Alexandria"}, {"formula": "PdCu", "space_group": "Pm-3m", "share_of_atoms": 0.182, "formation_energy_eV_per_atom": -0.124, "structure_is_from": "the Materials Project"}], "energy_above_that_mixture_meV_per_atom": 29}, "structure": {"cell": {"a": 14.088, "b": 3.867, "c": 6.13, "beta": 104.76}, "sites": [["Mo", "4i", 0.2711, 0, 0.3721], ["Pd", "4i", 0.0926, 0, 0.4537], ["Pd", "4i", 0.1814, 0, 0.9133], ["Pd", "4i", 0.362, 0, 0.8154], ["Pd", "4i", 0.4537, 0, 0.2682], ["Cu", "2a", 0, 0, 0]], "relaxed_in": "r²SCAN", "before_relaxation": {"source": "a calculated one from the Alexandria database", "space_group": "C2/m", "cell": {"a": 14.231, "b": 3.908, "c": 6.201, "beta": 104.81}, "sites": [["Mo", "4i", 0.2712, 0, 0.3712], ["Pd", "4i", 0.0931, 0, 0.4545], ["Pd", "4i", 0.1813, 0, 0.913], ["Pd", "4i", 0.3615, 0, 0.8145], ["Pd", "4i", 0.4537, 0, 0.2683], ["Cu", "2a", 0, 0, 0]]}}, "notes_on_the_results": {"notes": ["No lower state came from starting with parallel or opposed spins."]}, "run_times": {"relaxation_and_ground_state": ["The learned potential PET-MAD, first guess at the structure, which DFT may not use (11 atoms): 18 s on 4 vCPUs (AMD EPYC).", "r²SCAN single point, 5 runs (11 atoms): from 18 s (200 k-points, light settings) to 38 s (240 k-points, light settings) on 4 vCPUs (Intel Xeon), summing to 2.0 min.", "r²SCAN single point, 17 runs: from 8 s (11 atoms, 200 k-points, spin-polarised, light settings) to 61 s (22 atoms, 120 k-points, spin-polarised, light settings) on 16 vCPUs, summing to 5.6 min.", "r²SCAN relaxation (11 atoms, 240 k-points, 5 steps): 17 s on 16 vCPUs (Intel Xeon).", "r²SCAN single point with band energies (11 atoms, 336 k-points, bands at 372 k-points): 21 s on 16 vCPUs (Intel Xeon).", "Together these used 1.8 vCPU-hours."]}}